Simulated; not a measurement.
{"formula": "Ba2Rh4SnSb3", "space_group": "P-4m2", "property": "Bader charges", "method": {"name": "r²SCAN, with Bader's analysis of the density", "program": "our DFT code", "known_error": "In our tests on over 100 crystals, our DFT code's and VASP's mean charges of an element differed by 0.01 e in the median, and by about 0.3 e at most, in perchlorates, where our DFT code's match a calculation with all the electrons."}, "notes": ["Sites are numbered by element in the order of the structure's list, and are given only where an element's atoms differ by 0.05 e or more.", "A Bader charge is not an oxidation state: in a salt it's usually smaller, and in an alloy it also counts how the atoms share the space.", "Our own script averages the atoms' charges, and gives any maximum of the density on a bond between two like atoms of a non-metal or metalloid to those atoms.", "Electrons between the atoms, as in an electride, count as an atom's unless the density has a maximum there.", "The values leave out spin–orbit coupling.", "The remaining notes are on the crystal's structure and ground state.", "The magnetic orders were compared without spin–orbit coupling, which is strong on Rh, and can change which is lowest."], "caution": "The crystal's structure or ground state is in some doubt; see the notes after the results.", "structure": {"cell": {"a": 4.638, "c": 10.768}, "sites": [["Ba", "2g", 0, 0.5, 0.249], ["Rh", "1a", 0, 0, 0], ["Rh", "1b", 0.5, 0.5, 0], ["Rh", "2g", 0, 0.5, 0.6251], ["Sn", "1c", 0.5, 0.5, 0.5], ["Sb", "1d", 0, 0, 0.5], ["Sb", "2g", 0, 0.5, 0.8759]], "relaxed_in": "r²SCAN", "starting_structure": "a calculated one from the Alexandria database"}, "values": {"mean_charges_e": {"Ba": 1.26, "Rh": -0.72, "Sn": 0.34, "Sb": 0.01}, "charges_of_unlike_sites_e": {"Rh1": -0.56, "Rh2": -0.56, "Rh3": -0.89}, "mean_basin_volumes_Å3": {"Ba": 24.7, "Rh": 22.1, "Sn": 21.4, "Sb": 24.1}}, "ground_state": {"method": "r²SCAN", "program": "our DFT code", "energy_above_hull_meV_per_atom": 31, "magnetic_order": "antiferromagnetic", "kind_of_order_is_decided_in_this_method": false}, "notes_on_the_results": {"notes": ["The remaining notes are on the crystal's structure and ground state.", "The magnetic order is undecided, since the lowest states are too close to rank with confidence. DFT often gives a metal weak moments that the real one lacks, so this one's may not be real."]}, "run_times": {"this_property": ["Our DFT code, r²SCAN single point with Bader charges (20 atoms, 256 k-points, spin-polarised): 1.8 min on 16 vCPUs (AMD EPYC)."]}}